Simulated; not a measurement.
{"formula": "Sn2Ta2O7", "space_group": "Fd-3m", "property": "an insulator's gap by self-consistent GW, the same whatever the starting functional", "method": {"name": "QSGW, starting from the crystal as relaxed in r²SCAN", "program": "VASP 6.6.1; our DFT code", "as_run": ["QSGW, by VASP on top of our DFT code's G₀W₀, on the structure that r²SCAN relaxed in our DFT code, without spin–orbit coupling or phonons. Starting from HSE06, the levels and orbitals are iterated in both G and the screening."], "by_quantity": ["band gap, least direct gap: QSGW"], "in_general": "Quasiparticle self-consistent GW iterates the levels and orbitals until they reproduce themselves, so it doesn't depend on the starting functional. Its screening lacks the attraction between electrons and holes and is too weak, so its gaps were 0.55 eV wider than measured ones on average over 154 crystals (Großmann and colleagues, 2025). Spin–orbit coupling and phonons, which both narrow gaps, are left out. Our DFT code calculates the first step and VASP the further cycles. Our own scripts extrapolate the first step in plane waves and k-points, add the cycles' change, corrected for their coarse mesh, and interpolate onto denser bands."}, "notes": ["QSGW, by VASP on top of our DFT code's G₀W₀, on the structure that r²SCAN relaxed in our DFT code, without spin–orbit coupling or phonons. Starting from HSE06, the levels and orbitals are iterated in both G and the screening."], "structure": {"origin_choice": 2, "cell": {"a": 10.629}, "sites": [["Sn", "16c", 0, 0, 0], ["Ta", "16d", 0.5, 0.5, 0.5], ["O", "8a", 0.125, 0.125, 0.125], ["O", "48f", 0.4377, 0.125, 0.125]], "relaxed_in": "r²SCAN", "starting_structure": "a calculated one from the Materials Project"}, "values": {"band_gap_by_QSGW_in_eV": 3.19, "least_direct_gap_by_QSGW_in_eV": 3.38}, "notes_on_the_results": {"notes": ["Band gap by QSGW: 3.19 eV, indirect, from L to Γ. The least direct gap is 3.38 eV, at X.", "Between the two edge states HSE06 gives a gap of 2.31 eV, one step of GW from it gives 2.82 and QSGW gives 3.19.", "Spin–orbit coupling narrows r²SCAN's gap by 0.05 eV, which isn't included."], "on_the_method": {"caveats": ["The numerical error is about ±0.14 eV, its largest part from interpolating between the mesh's k-points."], "uncertainty_of_the_calculation": {"band gap": "0.14 eV"}}}, "run_times": {"this_calculation": ["Our DFT code, G₀W₀@HSE06 quasiparticle energies with their ground state, 2 runs (22 atoms, 778 bands, 100 eV screening cutoff): 44 s (2×2×2 k-mesh) and 55 s (16 k-points) on 4 vCPUs (AMD EPYC).", "Our DFT code, G₀W₀@HSE06 quasiparticle energies with their ground state (22 atoms, 32 k-points, 778 bands, 100 eV screening cutoff): 49 s on 16 vCPUs (AMD EPYC).", "Our DFT code, G₀W₀@r²SCAN quasiparticle energies with their ground state, 3 runs (22 atoms, 1 k-point): from 8 s (778 bands, 100 eV screening cutoff) to 52 s (1,585 bands, 165 eV screening cutoff) on 4 vCPUs, summing to 76 s.", "Our DFT code, G₀W₀@r²SCAN quasiparticle energies with their ground state (22 atoms, 1 k-point, 2,998 bands, 260 eV screening cutoff): 24 s on 16 vCPUs (AMD EPYC).", "Our DFT code, r²SCAN single point with band energies, 2 runs (22 atoms, 3×3×3 k-mesh, bands at 1 k-point): 5 to 10 s each on 4 vCPUs.", "Our DFT code, r²SCAN+SOC single point with band energies (22 atoms, 3×3×3 k-mesh, with a search for the band edges over many further k-points): 9 s on 16 vCPUs (AMD EPYC)."]}}